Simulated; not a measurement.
{"formula": "Mg(HF2)2", "space_group": "Fddd", "property": "Bader charges", "method": {"name": "r²SCAN, with Bader's analysis of the density", "program": "our DFT code", "known_error": "In our tests on over 100 crystals, our DFT code's and VASP's mean charges of an element differed by 0.01 e in the median, and by about 0.3 e at most, in perchlorates, where our DFT code's match a calculation with all the electrons."}, "notes": ["A Bader charge is not an oxidation state: in a salt it's usually smaller, and in an alloy it also counts how the atoms share the space.", "Our own script averages the atoms' charges, and gives any maximum of the density on a bond between two like atoms of a non-metal or metalloid to those atoms.", "The remaining notes are on the crystal's structure and ground state.", "The gap of a halide in r²SCAN is typically 25 to 35% too narrow, by our tests."], "values": {"mean_charges_e": {"Mg": 1.82, "H": 0.74, "F": -0.83}, "mean_basin_volumes_Å3": {"Mg": 4.7, "H": 0.8, "F": 12.9}}, "structure": {"origin_choice": 2, "cell": {"a": 5.366, "b": 9.01, "c": 9.561}, "sites": [["Mg", "8a", 0.125, 0.125, 0.125], ["H", "16g", 0.125, 0.125, 0.5055], ["F", "32h", 0.0393, 0.2953, 0.9908]], "relaxed_in": "r²SCAN", "starting_structure": "a calculated one, made by putting other elements into a structure from the Materials Project or the Crystallography Open Database and relaxing it with the learned potential PET-OMat"}, "ground_state": {"method": "r²SCAN", "program": "our DFT code", "energy_above_hull_meV_per_atom": 44, "magnetic_order": "none"}, "run_times": {"this_property": ["Our DFT code, r²SCAN single point with Bader charges (14 atoms, 7×7×7 k-mesh): 14 s on 4 vCPUs (Intel Xeon)."]}}